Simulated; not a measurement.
{"property": "adsorption energy", "adsorbate": "SF4", "adsorbate_name": "sulfur tetrafluoride", "adsorbate_formula": "F4S", "surface": "bare W(110)", "series": ["Adsorption of fluorinating gases on bare W(110), changing the gas", "Adsorption of compounds of S on bare W(110), changing the ligands", "Adsorption of the compounds MF4 on bare W(110), changing the central atom M", "Adsorption of SF4 on the close-packed faces of bare metals, changing the metal", "Adsorption of SF4 on the metals, nitrides and oxides that meet in selective deposition, changing the surface"], "definition": "The energy of the slab with one adsorbate, less those of the relaxed clean slab and the free adsorbate, so that a negative one means binding. It has no zero-point, thermal or spin–orbit term.", "method": "Plane-wave PAW DFT, with a dipole correction and Gaussian smearing of 0.2 eV, extrapolated to none. r²SCAN+rVV10 relaxed the slabs at a cutoff of 570 eV with a Γ-centred 3×3 mesh. rev-vdW-DF2 and vdW-DF2 each relaxed the lowest structure and its references again, with no search of its own (so a looser form may be lower in it) and with the slab scaled to its own lattice, at 510 eV (570 for vdW-DF2). The free adsorbate is in a box, at Γ with 0.01 eV of smearing. The DFT code's cutoffs are the middle of a smooth edge, and its single points have its search for lower electronic states. The slab's runs have no spin.", "slab": "The slab was cut from the bulk crystal, with 4 atomic layers. The lowest 2 are held at the bulk's places. Its cell has 64 W, and one adsorbate on one side, which is 0.88 per nm².", "search": "The learned potential PET-MAD with D3 and another learned potential proposed poses from 208 starts and 48 further moves. DFT took a few steps in 13 trials, and went on to relax 8. The search was for the whole molecule, and didn't look for its reactions, whose products may lie much lower. Starts were put in contact, so a barrier may lie between the gas and a structure here.", "known_errors": "Against 16 measured energies of NH₃ and small organic molecules on Cu, Ag, Au and Pt, r²SCAN+rVV10 failed our check. It missed them by 0.22 eV on average (31% of their mean), always binding too strongly, and changes between like cases by 0.22 eV (42%). The other methods' errors in the energies were 11% in rev-vdW-DF2, 34% in vdW-DF2 and 55% in RPBE (4 cases). None of those adsorbates had F. Against the RPA on its own structures, on Cu, Ru, Mo and TiN, r²SCAN+rVV10 bound molecules more strongly by 0.42 eV on average (44%, in 38 cases), and atoms and radicals by 0.45 eV (12%, in 17). rev-vdW-DF2 did so by 21% and 13%. In 70 random cases, two searches that were at least as thorough as this one differed by over 0.05 eV in five (by up to 1.2 eV, or about 50%), and in a sixth only one of them found a minimum with the molecule whole. So a lower structure is missed in a few per cent or more. In 25 cases, 1.3 to 2 times the area moved the energy by 0.02 eV on average (1%), and 0.19 at most. On ten metallic faces two more held layers moved CO's and O's energies by 0.06 eV on average (2%), and by 0.13 at most.", "adsorption_energy_eV": {"r²SCAN+rVV10": -0.41, "rev-vdW-DF2": null, "vdW-DF2": null}, "why_null": {"rev-vdW-DF2": "It didn't keep this form in that functional. It is split into S (bonded to the surface's W) and 4 × F (bonded to the surface's W). Within the adsorbate 4 S–F bonds opened.", "vdW-DF2": "It didn't keep this form in that functional. It is split into S (bonded to the surface's W) and 4 × F (bonded to the surface's W). Within the adsorbate 4 S–F bonds opened."}, "lower_product_from_another_start": {"about": "So in r²SCAN+rVV10 the whole adsorbate is at best metastable. The barrier to this wasn't calculated and may be high, and other products may lie lower.", "binding": "It is split into S (bonded to the surface's W) and 4 × F (bonded to the surface's W). Within the adsorbate 4 S–F bonds opened.", "energy_from_the_same_zero_eV": {"r²SCAN+rVV10": -11.86, "rev-vdW-DF2": -10.91, "vdW-DF2": -11.16}}, "in_r²SCAN+rVV10": {"geometry": {"about": "A bond here is a distance within 0.4 Å of the sum of two covalent radii, or 0.3 Å with H.", "binding": "1 of its F is bonded to 1 W of the surface.", "bonds_to_the_surface": {"adsorbate F (which had bonds to 1 S) to surface W": {"ang": [2.31], "bond_index_ICOBI": [0.17]}}, "height_of_its_lowest_F_over_the_outermost_W_ang": 2.38, "its_most_changed_bonds_free_and_adsorbed_ang": {"S–F": [[1.662, 1.807], [1.663, 1.618], [1.562, 1.549], [1.562, 1.549]]}, "largest_move_in_the_slab_but_for_H_ang": {"W": 0.08}, "shortest_distance_to_its_periodic_images_ang": 8.94}, "parts_of_the_energy_eV": {"straining_the_slab": 0.05, "straining_the_adsorbate": 0.16, "joining_the_two_in_those_shapes": -0.62}, "rVV10's_term_within_the_whole_eV": -0.27, "bader_charges_e": {"net_on_the_adsorbate's_atoms": -0.06, "at_its_closest_bonds_before_and_after": {"adsorbate F (which had bonds to 1 S)": [-0.66, -0.68], "surface W": [-0.06, 0.16]}}, "dipole_of_the_free_adsorbate_debye": 0.59, "work_function_clean_and_covered_eV": [4.99, 4.1], "d_band_centre_of_the_clean_site_from_the_fermi_level_eV": {"W": 0.0}, "vibrations": {"about": "Harmonic and unscaled. The slab is fixed. Modes against the surface are rough, and those under 100 cm⁻¹ aren't listed.", "free_per_cm": [860, 828, 718, 537, 518, 509, 451, 339, 217], "adsorbed_per_cm": [836, 810, 706, 514, 458, 420, 366, 296, 239, 117], "change_of_zero_point_energy_on_adsorption_eV": 0.0}, "structure": {"about": "In Å, from the slab's nearest atom, with z along the outward normal.", "cell_ang": [[10.951, 0.0, 0.0], [-3.65, 10.325, 0.0], [0.0, 0.0, 28.0]], "adsorbate": ["S -0.53 -0.55 3.86", "F -1.95 -0.37 3.27", "F -0.16 -1.95 3.30", "F -1.17 -1.24 5.18", "F 0.09 0.12 2.30"], "nearest_atoms_of_the_slab": ["W 0.00 0.00 0.00", "W -2.75 -0.01 -0.09", "W 2.75 0.01 -0.09", "W -0.91 2.60 -0.09", "W 0.91 -2.59 -0.09", "W -1.83 -2.59 -0.09", "W 1.83 2.60 -0.09", "W -0.91 -5.17 -0.07", "W 0.91 1.29 -2.24", "W -3.65 2.58 -0.08"]}}, "orbital_levels_from_the_vacuum_eV": {"about": "An empty level within 1.2 eV of the vacuum is left out.", "r²SCAN+rVV10": {"free_adsorbate": {"highest_filled": -8.72, "lowest_empty": -3.04}}}, "runs_below": "They are those on the slab with its adsorbate, and any that ran out of memory. The references' had like inputs, and are left out with their warnings. The first steps were stopped after six on purpose, which the DFT code can call a failure.", "run_times": ["relaxations with a learned potential, and not DFT (69 atoms): 29 s on one shared H100.", "search for poses with the learned potential PET-MAD-S 1.6.0 and D3 (69 atoms): 499 s on 16 vCPUs (Intel Xeon).", "r²SCAN+rVV10 first steps from several poses in the DFT code, 4 runs (69 atoms): 801 to 1,537 s each on 8 vCPUs (AMD EPYC).", "r²SCAN+rVV10 relaxation, 8 runs (69 atoms): 168 to 1,230 s each on 8 vCPUs (AMD EPYC).", "r²SCAN+rVV10 forces at displaced structures, for vibrations, in the DFT code (69 atoms): 3,653 s on 8 vCPUs (AMD EPYC).", "run in the DFT code that needed more memory, 2 runs: 329 to 338 s each on 8 vCPUs (AMD EPYC).", "r²SCAN+rVV10 single point (69 atoms): 302 s on 16 vCPUs (AMD EPYC).", "r²SCAN+rVV10 single point, 2 runs (69 atoms): 258 to 489 s each on 8 vCPUs (AMD EPYC, Intel Xeon).", "rev-vdW-DF2 relaxation, 2 runs (69 atoms): 844 to 4,114 s each on 8 vCPUs (Intel Xeon).", "rev-vdW-DF2 single point, 2 runs (69 atoms): 89 to 95 s each on 8 vCPUs (AMD EPYC).", "vdW-DF2 relaxation, 2 runs (69 atoms): 388 to 2,031 s each on 8 vCPUs (AMD EPYC).", "vdW-DF2 single point, 2 runs (69 atoms): 54 to 74 s each on 16 vCPUs (AMD EPYC)."]}